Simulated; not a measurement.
{"formula": "Hf3Ti3GaSb2", "space_group": "P-62m", "property": "optical response and colour of a metal", "method": {"name": "r²SCAN", "program": "dft", "known_error": "In our tests on 21 metals, its reflectance near 633 nm missed the measured one by 4 percentage points in the median, but by 19 to 28 in copper, TiN and AuAl₂, and in an earlier test by 38 in VN."}, "notes": ["The spectrum is that of independent particles, without local fields or spin–orbit coupling. The free electrons' damping isn't calculated, but taken as 0.1 eV. The transitions between bands are smeared by 0.1 eV, and their lifetimes, which would smooth peaks and dips, are left out.", "A reflectance is a flat surface's at normal incidence, and the colour is that of its mirror reflection in daylight. They and ε are means over polarisations. The film is free-standing and has that mean ε, and the sunlight is AM1.5G. The sphere is far smaller than the wavelength, and a value for a range is a mean over photon energy. The dip is the lowest clear local minimum from 390 to 750 nm, and its place is only rough.", "The lowest plasmon is taken as the first energy at which ε₁ rises through zero with an ε₂ under 2, or under 5 if that zero is sharp. The strongest peak of energy loss can lie far higher. Over 8 eV ε₁ often grazes zero, so the plasmon can be many eV wide, and another zero could have counted. Its energy hasn't been tested against measurement."], "values": {"unscreened_plasma_energy_of_free_electrons_eV": 1.7, "least_unscreened_plasma_energy_over_polarisations_eV": 1.24, "polarisation_of_plasmon_and_onset": "along c", "lowest_plasmon_eV": 17.73, "interband_onset_eV": null, "reflectance_percent": {"450 nm": 40, "550 nm": 47, "633 nm": 53, "650 nm": 54}, "permittivity_at_633_nm": {"ε1": 0.04, "ε2": 19}, "dip_in_reflectance": {"wavelength_nm": 470, "reflectance_percent": 40}, "interband_ε2": {"0.5 eV": 44, "0.75 eV": 47, "1 eV": 41, "1.25 eV": 31, "1.5 eV": 32, "2 eV": 19, "3 eV": 15, "5 eV": 8.3}, "colour_CIELAB": {"L*": 75, "a*": 4, "b*": 8, "C*": 9}, "sunlight_absorbed_by_an_opaque_piece_percent": 46, "daylight_through_a_10_nm_film_percent": 31, "width_of_hyperbolic_range_eV": 0.0, "absorption_of_a_small_sphere_in_water_um2_per_um3": {"400 to 700 nm": 15, "700 to 1350 nm": 4.4}, "mean_interband_ε2_from_800_to_2500_nm": 39}, "structure": {"cell": {"a": 7.208, "c": 3.89}, "sites": [["Hf", "3f", 0.3964, 0, 0], ["Ti", "3g", 0.7658, 0, 0.5], ["Ga", "1a", 0, 0, 0], ["Sb", "2d", "1/3", "2/3", 0.5]], "relaxed_in": "r²SCAN", "starting_structure": "a calculated one from the Open Quantum Materials Database"}, "ground_state": {"method": "r²SCAN", "program": "dft", "energy_above_hull_meV_per_atom": 0, "magnetic_order": "none"}, "notes_on_the_results": {"notes": ["The free electrons' plasma energy is 1.70 eV (1.2 across c and 2.4 along c). The plasmon is given for light polarised along c, where the crystal conducts best. That polarisation's ε₁ first rises through zero at 0.26 eV, but with an ε₂ of 49 that is too damped to count as a plasmon. The lowest zero that is sharp, or has little loss, is the plasmon at 17.73 eV.", "Up to 8 eV, the mean ε₂ of the transitions between bands has local peaks of 48 at 0.8 eV, 15 at 3.1 eV and 11 at 6.0 eV. For light polarised along c, the ε₂ of the transitions between bands is already over 1 at 0.3 eV, the lowest energy that is looked at, so no onset is given. A clear window, in which it stays under 1 just above the plasmon, is looked for only where the plasmon lies under 5 eV.", "At 633 nm, by axis, ε is −0.24 + 19i across c and 0.61 + 20i along c.", "The absorption of a small sphere of it in water has no strong, clear peak between 0.5 and 5 eV, but rises to 50 μm² per μm³ by 5 eV. The sphere's plasmon needs ε₁ near −3.5 and a small ε₂.", "From 4.89 eV to 5.58 eV, ε₁ is negative for one polarisation and positive for another, and that is the widest of several such stretches. But to count as hyperbolic it has to be larger in size than ε₂ in both, and no such range is 0.05 eV wide. Within that stretch it comes nearest at 5.40 eV, where ε is 2.2 + 8.8i across c and −1.5 + 7.8i along c."]}, "run_times": {"this_property": ["r²SCAN single point with independent-particle optics (9 atoms, 396 k-points, 161 bands, k·p interpolation between the k-points): 2.0 min on 4 vCPUs (AMD EPYC)."]}}